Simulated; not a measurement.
{"formula": "Ba5AlIr2O11", "space_group": "Pnma", "property": "a calculation that gave no result", "of": {"calculation": "magnetocrystalline anisotropy", "settings": {"functional": "r2SCAN", "self-consistent": false}}, "method": {"name": "magnetocrystalline anisotropy, for the crystal as relaxed in r²SCAN", "program": "dft"}, "notes": ["The remaining notes are on the crystal's structure and ground state.", "The magnetic orders were compared without spin–orbit coupling, which is strong on Ir, and can change which is lowest.", "r²SCAN can choose the wrong magnetic order, or give one to a crystal that really has none."], "caution": "The crystal's structure or ground state is in some doubt; see the notes after the results.", "structure": {"cell": {"a": 18.73, "b": 5.75, "c": 11.14}, "sites": [["Ba", "4c", 0.0266, 0.25, 0.1045], ["Ba", "4c", 0.0754, 0.25, 0.4699], ["Ba", "4c", 0.248, 0.25, 0.8692], ["Ba", "4c", 0.3268, 0.25, 0.5426], ["Ba", "4c", 0.3609, 0.25, 0.1863], ["Al", "4c", 0.1876, 0.25, 0.2349], ["Ir", "4c", 0.0622, 0.25, 0.7867], ["Ir", "4c", 0.4368, 0.25, 0.7923], ["O", "4c", 0.1496, 0.25, 0.6863], ["O", "4c", 0.2275, 0.25, 0.0938], ["O", "4c", 0.247, 0.25, 0.3542], ["O", "4c", 0.3977, 0.25, 0.9537], ["O", "4c", 0.4689, 0.25, 0.615], ["O", "8d", 0.0147, 0.0177, 0.6711], ["O", "8d", 0.1005, 0.0161, 0.8909], ["O", "8d", 0.1345, -0.0017, 0.246]], "relaxed_in": "r²SCAN", "starting_structure": "a measured one from the Crystallography Open Database"}, "ground_state": {"method": "r²SCAN", "program": "dft", "energy_above_hull_meV_per_atom": 0, "magnetic_order": "antiferromagnetic"}, "notes_on_the_results": {"notes": ["The anisotropy is not settled, since second variation couldn't be solved, and self-consistent runs alone aren't made for an order of so low a symmetry. The finest k-mesh has 8 points, with a smearing of 0.05 eV.", "The remaining notes are on the crystal's structure and ground state.", "The ground state's band edges weren't searched for again with spin–orbit coupling, so its gap with that may be too wide.", "Without a U, the gap in r²SCAN of a compound with moments on an open d shell can be several times too narrow."]}, "run_times": {"this_calculation": ["r²SCAN single point with force-theorem magnetic anisotropy, stopped by an error (152 atoms, 8 k-points, spin-polarised): 39 min on 32 vCPUs (AMD EPYC).", "r²SCAN single point (152 atoms, 8 k-points, spin-polarised): 7.1 min on 16 vCPUs (AMD EPYC).", "pymatgen, Ewald sums of magnetic dipoles: 1 s on 4 vCPUs (AMD EPYC).", "Together these used 23 vCPU-hours."]}}